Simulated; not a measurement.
{"formula": "LiCl·H2O", "space_group": "Cmcm", "property": "point defect", "of": {"defect": "Mg on Li's site", "site": ["Li", "4a", 0, 0, 0]}, "method": {"name": "r²SCAN supercell at one k-point, searched from several starting structures in PBEsol, corrected for its size, and set against HSE06's band edges", "program": "VASP 6.6.1, with our DFT code for the band edges and the permittivity, and pydefect 0.10.1 for the correction"}, "notes": ["Charges from +1 to −1 were calculated, in a supercell of 80 atoms whose images lie 10.7 Å apart. There, at one mean-value k-point, away from Γ, VASP relaxed twelve defect structures with PBEsol, and then, with r²SCAN, the best at each charge that the defect held. A relaxation stops, often at its first step in the second functional, once it is predicted to gain under 4 meV more in the first or 8 meV in the second, and that gain is counted. One that runs out of steps may have up to 50 meV left. The size correction (after Kumagai and Oba) uses a static permittivity of 8.6 to 9.5 by axis. Of two sites it is on the one that is lowest at a charge of +1, by 0.06 eV in PBEsol. Its other charges were started only there, and on another site its levels may differ.", "Only the nearest neighbours are listed, so longer bonds may be left out.", "The remaining notes are on the crystal's structure and ground state.", "The gap in r²SCAN is typically 20 to 30% too narrow, by our tests."], "caution": "Some of these results are doubtful; see the notes after them.", "structure": {"cell": {"a": 7.592, "b": 7.681, "c": 7.591}, "sites": [["Li", "4a", 0, 0, 0], ["Li", "4c", 0, 0.3197, 0.25], ["O", "8f", 0, 0.2652, 0.507], ["H", "16h", 0.1004, 0.3147, 0.5705], ["Cl", "8g", 0.2389, 0.0248, 0.25]], "relaxed_in": "r²SCAN", "starting_structure": "a measured one from the Crystallography Open Database"}, "values": {"stable_charges": null, "transition_levels": null, "formation_energy_with_fermi_level_at_valence_band_top_eV": null, "formation_energy_with_fermi_level_in_mid_gap_eV": null}, "ground_state": {"method": "r²SCAN", "program": "our DFT code", "energy_above_hull_meV_per_atom": 0, "magnetic_order": "none"}, "notes_on_the_results": {"notes": ["The band edges are HSE06's, by our DFT code, 6.9 eV apart. Aligned by the mean electrostatic potential, HSE06's valence-band top lies 0.59 eV below r²SCAN's, and its conduction-band bottom 0.20 eV above r²SCAN's, whose gap is 6.15 eV with the supercell's settings. Unless it is said below, a deep level stays put while those edges move, so its depth changes by that edge's shift.", "The defect's levels aren't settled, since at a charge of −1 the whole cell rearranged. Started from the same rearrangement, the perfect supercell gains nothing that matters in PBEsol, so the rearrangement is the defect's own, and reaches too far for this cell.", "The study goes on without counting those runs of the defect, so none of the numbers below is settled. That leaves no calculated state at a charge of −1, though one there may be stable. It may lie far lower, so any formation energy below may be far too high, and any charge beyond those that were calculated is a guess. As the Fermi level rises through the gap, the defect's charge goes from +1 to 0. (+1/0) lies 6.59 eV above the valence-band top and 0.36 eV below the conduction-band bottom: its electron traps itself on a single Mg (one with 4 Cl and 2 O neighbours), though it is at the point of spreading. That comes from the closed shell's own orbital, counted from the band edge, which avoids the self-interaction that spreads such a carrier. This level moves with that edge, so HSE06's shift is no part of its depth. In our tests an electron that spreads this far over its neighbours came out up to 1 eV deeper than in HSE06, where that charge often wasn't stable.", "At a charge of +1, it has 2 O at 2.08 Å and 4 Cl at 2.50 to 2.53 Å, where Li had 2 O at 2.04 Å and 4 Cl at 2.63 Å. At a charge of 0 the defect has the trapped electron. 32% of its orbital is on one Mg, with 28% in all on four Cl and 14% in all on two O nearby. The Mg's 2 bonds to O, of 2.08 Å, lengthen by 0.17 Å, and its 4 bonds to Cl, of 2.50 to 2.53 Å, lengthen by 0.23 Å.", "Formation energy, not settled: 1.02 eV with the Fermi level in mid-gap (−2.45 eV at the valence-band top and 4.13 eV at the conduction-band bottom), under the conditions of growth that favour the defect most, with chemical potentials, counted from the elements at 0 K, of −4.46 eV for Mg and −2.94 eV for Li, in equilibrium with Cl₂ gas at 1000 K and 1 bar, H₂ gas at 1000 K and 1 bar, solid LiCl from the Materials Project and solid Mg₂(OH)₃Cl (structure by analogy). Where the energy is below zero, the defect would form until it had moved the Fermi level.", "At a charge of 0 the defect can capture a hole from the valence-band top, which frees 6.59 eV. Its luminescence isn't settled, since its levels aren't, so these numbers are only for information. The atoms then move, by 3.4 amu^½ Å in mass-weighted distance, and give 1.39 eV to phonons, so the emission peaks at 5.20 eV. Of that relaxation, 0.54 eV is the correction for the cell's size, mostly for the ions' polarisation beyond it. The motion and its forces are only those within the cell. By the forces that set off that motion, the phonons' mean energy is 55 meV, and so the Huang–Rhys factor is 25. That makes the band 0.65 eV wide at half its height in the cold, and 0.74 eV at 300 K. The two states' parabolas cross 4.9 eV up, which is the classical barrier to capture without light. Any error in HSE06's gap passes into these energies.", "These further numbers aren't settled. A state at a charge of −1 isn't counted, since the whole cell rearranged. If it is counted, then by r²SCAN's own states, at +1, 0 and −1, without the trapped one, (+1/−1) lies 2.37 eV below the conduction-band bottom."], "on_the_method": {"known_error": "Twenty donors' levels were 0.15 eV from measured ones on average, but the seven deeper than 0.1 eV were 0.4 off and the worst 1.4; formation energies were 0.5 eV off for Schottky and Frenkel pairs, nearly all in halides, and a like calculation of neutral oxygen vacancies was 0.8 eV off."}}, "run_times": {"this_property": ["Our DFT code, r²SCAN single point (20 atoms, 36 k-points): 7 s on 4 vCPUs (AMD EPYC).", "Our DFT code, HSE06 single point with band energies (20 atoms, 32 k-points, bands at 1 k-point): 22 s on 16 vCPUs (AMD EPYC).", "Our DFT code, r²SCAN single point with band energies (20 atoms, 108 k-points, bands at 4 k-points): 10 s on 4 vCPUs (AMD EPYC).", "Our DFT code, r²SCAN DFPT Γ-point phonons, permittivity and Born charges with their ground state (20 atoms, 36 k-points, further k-points of its own for the field's response): 22 s on 16 vCPUs (AMD EPYC).", "pydefect, finite-size charge corrections, 15 runs: 2 to 3 s each on 4 vCPUs, summing to 37 s.", "Its runs, timed or not, include those on the perfect crystal, and any on an element, but not those behind its hull of competing phases."]}}